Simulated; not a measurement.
{"formula": "Zr2FeCu", "space_group": "P4/mmm", "property": "optical response and colour of a metal", "method": {"name": "r²SCAN", "program": "dft", "known_error": "In our tests on 21 metals, its reflectance near 633 nm missed the measured one by 4 percentage points in the median, but by 19 to 28 in copper, TiN and AuAl₂, and in an earlier test by 38 in VN."}, "notes": ["The spectrum is that of independent particles, without local fields or spin–orbit coupling. The free electrons' damping isn't calculated, but taken as 0.1 eV. The transitions between bands are smeared by 0.1 eV, and their lifetimes, which would smooth peaks and dips, are left out.", "A reflectance is a flat surface's at normal incidence, and the colour is that of its mirror reflection in daylight. They and ε are means over polarisations. The film is free-standing and has that mean ε, and the sunlight is AM1.5G. The sphere is far smaller than the wavelength, and a value for a range is a mean over photon energy.", "r²SCAN puts the filled d bands of Cu too high, so any transitions from them begin too low, in a true metal by some tenths of an eV. These are the figures of the magnetic order that is given, and can change much with that order. The plasma energy and colour can be far off if the moments are false.", "The lowest plasmon is taken as the first energy at which ε₁ rises through zero with an ε₂ under 2, or under 5 if that zero is sharp. The strongest peak of energy loss can lie far higher. Over 8 eV ε₁ often grazes zero, so the plasmon can be many eV wide, and another zero could have counted. Its energy hasn't been tested against measurement.", "The remaining notes are on the crystal's structure and ground state.", "r²SCAN puts the magnetic metals Cr, Fe and Co too low in energy beside many of their compounds, so one that has been made can seem unstable, most of all where that element is among its competing phases.", "r²SCAN can give a metal moments that are too large, or that the real one lacks, and can choose the wrong order."], "structure": {"cell": {"a": 4.559, "c": 3.265}, "sites": [["Zr", "2e", 0, 0.5, 0.5], ["Fe", "1a", 0, 0, 0], ["Cu", "1c", 0.5, 0.5, 0]], "relaxed_in": "r²SCAN", "starting_structure": "a calculated one from the Alexandria database"}, "values": {"unscreened_plasma_energy_of_free_electrons_eV": 4.92, "least_unscreened_plasma_energy_over_polarisations_eV": 4.74, "polarisation_of_plasmon_and_onset": "along c", "lowest_plasmon_eV": 15.0, "interband_onset_eV": null, "reflectance_percent": {"450 nm": 50, "550 nm": 51, "633 nm": 52, "650 nm": 52}, "permittivity_at_633_nm": {"ε1": 0.42, "ε2": 18}, "interband_ε2": {"0.5 eV": 58, "0.75 eV": 36, "1 eV": 30, "1.25 eV": 22, "1.5 eV": 19, "2 eV": 18, "3 eV": 14, "5 eV": 9.1}, "colour_CIELAB": {"L*": 77, "a*": 1, "b*": 1, "C*": 2}, "sunlight_absorbed_by_an_opaque_piece_percent": 42, "daylight_through_a_10_nm_film_percent": 25, "width_of_hyperbolic_range_eV": 0.0, "absorption_of_a_small_sphere_in_water_um2_per_um3": {"400 to 700 nm": 15, "700 to 1350 nm": 6.2}, "mean_interband_ε2_from_800_to_2500_nm": 31}, "ground_state": {"method": "r²SCAN", "program": "dft", "energy_above_hull_meV_per_atom": 88, "magnetic_order": "ferrimagnetic"}, "notes_on_the_results": {"notes": ["The free electrons' plasma energy is 4.92 eV (4.7 across c and 5.3 along c). The plasmon is given for light polarised along c, where the crystal conducts best. That polarisation's ε₁ first rises through zero at 2.35 eV, but with an ε₂ of 15 that is too damped to count as a plasmon. The lowest zero that is sharp, or has little loss, is the plasmon at 15.00 eV.", "For light polarised along c, the ε₂ of the transitions between bands is already over 1 at 0.3 eV, the lowest energy that is looked at, so no onset is given. A clear window, in which it stays under 1 just above the plasmon, is looked for only where the plasmon lies under 5 eV.", "At 633 nm, by axis, ε is 0.73 + 19i across c and −0.20 + 17i along c.", "The absorption of a small sphere of it in water has no strong, clear peak between 0.5 and 5 eV, but rises to 59 μm² per μm³ by 5 eV. The sphere's plasmon needs ε₁ near −3.5 and a small ε₂.", "From 1.44 eV to 2.34 eV, ε₁ is negative for one polarisation and positive for another, and that is the widest of several such stretches. But to count as hyperbolic it has to be larger in size than ε₂ in both, and no such range is 0.05 eV wide. Within that stretch it comes nearest at 1.56 eV, where ε is 1.7 + 21i across c and −5.5 + 19i along c."]}, "run_times": {"this_property": ["r²SCAN single point with independent-particle optics (4 atoms, 3,168 k-points, 1,584-point k-mesh for the optics, 67 bands, k·p interpolation between the k-points, spin-polarised): 2.2 min on 4 vCPUs (Intel Xeon)."]}}